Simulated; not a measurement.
{"formula": "Nb2Se", "space_group": "C2/m", "property": "orbital make-up of the electronic states", "method": {"name": "r²SCAN, with Löwdin's projections of the states", "program": "our DFT code", "known_error": "In our tests on 61 crystals, our DFT code and VASP agreed within 0.05 eV on a centre and 1 point on a share nine times in ten, but another choice of orbitals often changes a share by 10 to 60% of itself, and typically moves a centre by 0.1 eV, or by 0.3 for an early metal's d and 0.7 for a metal's p."}, "notes": ["Our DFT code projects the states on free atoms' orbitals, made orthogonal by Löwdin's method, and our own script averages over energy, so counts and shares are approximate.", "A shell's centre is the mean energy of the middle 80% of its filled states, over all its element's atoms, and its marks are the means around their 10% and 90% points. Its count includes its share of the bonds, so a formally empty shell has one too.", "Energies are from the Fermi level, and states are counted down to −17 eV. A shell may have gaps between its marks, so its centre is a mean and needn't be a level. Weight in a distant band can pull a mark far out, and the centre too.", "Densities of states are of both spins, and are converged to about 5%, except beside narrow peaks and in dips. Those at the Fermi level are averaged over about 0.1 eV, so beside a steep edge they take in its tail.", "The rest of the states lies in shells that aren't named, such as most elements' outer s, or in no orbital, as between the atoms. Most metals' empty p shells aren't projected on, so their neighbours' counts and shares take in part of that weight.", "These states are calculated without spin–orbit coupling, which would split Se 4p."], "structure": {"cell": {"a": 14.044, "b": 3.434, "c": 9.349, "beta": 92.41}, "sites": [["Nb", "4i", 0.0849, 0, 0.3979], ["Nb", "4i", 0.2173, 0, 0.1222], ["Nb", "4i", 0.2564, 0, 0.623], ["Nb", "4i", 0.414, 0, 0.3545], ["Se", "4i", 0.14, 0, 0.8596], ["Se", "4i", 0.4235, 0, 0.8146]], "relaxed_in": "r²SCAN", "starting_structure": "a measured one from the Crystallography Open Database"}, "values": {"filled_shells": {"Nb 4d": {"electrons_per_atom": 4.2, "centre_eV": -2.32, "lower_mark_eV": -5.5, "upper_mark_eV": -0.6}, "Se 4p": {"electrons_per_atom": 4.3, "centre_eV": -4.99, "lower_mark_eV": -6.6, "upper_mark_eV": -2.4}}, "states_at_the_fermi_level_per_eV_per_atom": 0.53, "mean_states_per_eV_per_atom_in_ranges_from_the_fermi_level": {"−1.5 to 0 eV": 0.69, "−0.3 to 0 eV": 0.54, "0 to 0.3 eV": 0.59, "0 to 1.5 eV": 0.62}, "shares_at_the_fermi_level_percent": {"Nb 4d": 87, "Se 4p": 7, "the rest": 6}, "states_at_the_fermi_level_per_eV_per_atom_of_its_element": {"Nb 4d": 0.69, "Se 4p": 0.11}}, "ground_state": {"method": "r²SCAN", "program": "our DFT code", "energy_above_hull_meV_per_atom": 0, "magnetic_order": "none"}, "notes_on_the_results": {"notes": ["Within 1.5 eV of the Fermi level the density of states, per eV and atom and averaged over about 0.1 eV, is highest (0.95) at the lower end of that range. Within 1.5 eV of the Fermi level it is lowest (0.50) at +0.50 eV."]}, "run_times": {"this_property": ["Our DFT code, r²SCAN single point with density of states (12 atoms, 484 k-points, 2,800-point k-mesh for the density of states): 98 s on 16 vCPUs (AMD EPYC)."]}}